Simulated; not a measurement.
{"formula": "C2H5NaO6P2Zn", "space_group": "P2_1/c", "property": "effective masses", "method": {"name": "r²SCAN+rVV10 without spin–orbit coupling or phonons, as the bare bands' conductivity masses, averaged over each edge's carriers at 300 K", "program": "The DFT code and BoltzTraP2 26.3.1", "known_error": "We have no test on bands as narrow as its holes', whose masses depend strongly on the functional, and whose real carriers often hop as small polarons, while in our tests the electrons' masses of 12 semiconductors were 8% off HSE06's."}, "notes": ["A carrier's mass is the harmonic mean over directions.", "The distance to the next band is the least at one k-point, among the states within 0.1 eV of the edge.", "Coordinates of k are in the reciprocal axes of the conventional cell.", "The remaining notes are on the crystal's structure and ground state.", "The gap in r²SCAN+rVV10 is typically 20 to 30% too narrow, by our tests."], "values": {"electron_mass_mₑ": 0.71, "electron_masses_by_direction_mₑ": {"at 5° from c": 0.59, "along b": 0.77, "at 5° from the normal to the bc plane": 0.82}, "electron_density_of_states_mass_mₑ": 0.71, "effective_density_of_conduction_states_at_300_K_per_cm3": 1.5e+19, "conduction_bottom_at": "Γ", "distance_to_the_next_conduction_band_eV": 0.18, "hole_mass_mₑ": 3.7, "hole_masses_by_direction_mₑ": {"along b": 2.1, "at 19° from a": 3.6, "at 19° from the normal to the ab plane": 15}, "hole_density_of_states_mass_mₑ": 3.8, "effective_density_of_valence_states_at_300_K_per_cm3": 1.9e+20, "valence_top_at": "zone-boundary point k = (0.5, 0, 0)", "distance_to_the_next_valence_band_eV": 0.0}, "structure": {"cell": {"a": 5.235, "b": 16.1, "c": 9.866, "beta": 120.79}, "sites": [["Na", "4e", 0.2431, 0.1501, 0.3197], ["Zn", "4e", 0.4801, 0.6882, 0.3931], ["H", "4e", 0.0944, 0.5623, 0.5933], ["H", "4e", 0.2216, 0.6097, 0.7775], ["H", "4e", 0.2348, 0.5122, 0.9753], ["H", "4e", 0.2665, 0.1233, 0.675], ["H", "4e", 0.3825, 0.093, 0.869], ["C", "4e", 0.2525, 0.6078, 0.6759], ["C", "4e", 0.4265, 0.0842, 0.7727], ["P", "4e", 0.1563, 0.7082, 0.5811], ["P", "4e", 0.3345, 0.5231, 0.2192], ["O", "4e", 0.0152, 0.5382, 0.1723], ["O", "4e", 0.1478, 0.2355, 0.9459], ["O", "4e", 0.1476, 0.7005, 0.4231], ["O", "4e", 0.3802, 0.5425, 0.0753], ["O", "4e", 0.3987, 0.7309, 0.19], ["O", "4e", 0.4336, 0.0756, 0.1447]], "relaxed_in": "r²SCAN+rVV10", "starting_structure": "a measured one from the Crystallography Open Database"}, "ground_state": {"method": "r²SCAN+rVV10", "program": "dft", "energy_above_hull_meV_per_atom": 30, "magnetic_order": "none"}, "run_times": {"this_property": ["r²SCAN+rVV10 single point with band energies, 7 runs (68 atoms, 12 k-points): from 11 s (bands at 1 k-point) to 1.9 min (bands at 320 k-points) on 16 vCPUs (AMD EPYC), summing to 7.6 min.", "BoltzTraP2, band interpolation and Boltzmann transport (68 atoms, 12 bands, 562 irreducible k-points): 19 s on 4 vCPUs (Intel Xeon).", "Together these used 2.1 vCPU-hours."]}}